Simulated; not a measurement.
{"formula": "Sr2Pd2Al3", "space_group": "C2/m", "property": "orbital make-up of the electronic states", "method": {"name": "r²SCAN, with Löwdin's projections of the states", "program": "our DFT code", "known_error": "In our tests on 61 crystals, our DFT code and VASP agreed within 0.05 eV on a centre and 1 point on a share nine times in ten, but another choice of orbitals often changes a share by 10 to 60% of itself, and typically moves a centre by 0.1 eV, or by 0.3 for an early metal's d and 0.7 for a metal's p."}, "notes": ["Our DFT code projects the states on free atoms' orbitals, made orthogonal by Löwdin's method, and our own script averages over energy, so counts and shares are approximate.", "A shell's centre is the mean energy of the middle 80% of its filled states, over all its element's atoms, and its marks are the means around their 10% and 90% points. Its count includes its share of the bonds, so a formally empty shell has one too.", "Energies are from the Fermi level, and states are counted down to −12 eV, or −17 for Al 3p. A shell may have gaps between its marks, so its centre is a mean and needn't be a level. Weight in a distant band can pull a mark far out, and the centre too.", "Densities of states are of both spins, and are converged to about 5%, except beside narrow peaks and in dips. Those at the Fermi level are averaged over about 0.1 eV, so beside a steep edge they take in its tail.", "The rest of the states lies in shells that aren't named, such as most elements' outer s, or in no orbital, as between the atoms. Most metals' empty p shells aren't projected on, so their neighbours' counts and shares take in part of that weight.", "The empty d shell of Sr is projected on for the shares, and not for the counts.", "The d shell of Sr is wide enough to take in part of the neighbours' states, so its weight at the Fermi level can be too high."], "values": {"filled_shells": {"Pd 4d": {"electrons_per_atom": 9.4, "centre_eV": -3.58, "lower_mark_eV": -4.8, "upper_mark_eV": -2.5}, "Al 3p": {"electrons_per_atom": 2.5, "centre_eV": -2.56, "lower_mark_eV": -5.9, "upper_mark_eV": -0.3}}, "states_at_the_fermi_level_per_eV_per_atom": 0.43, "mean_states_per_eV_per_atom_in_ranges_from_the_fermi_level": {"−1.5 to 0 eV": 0.46, "−0.3 to 0 eV": 0.55, "0 to 0.3 eV": 0.38, "0 to 1.5 eV": 0.47}, "shares_at_the_fermi_level_percent": {"Al 3p": 45, "Sr 4d": 30, "Pd 4d": 11, "the rest": 14}, "states_at_the_fermi_level_per_eV_per_atom_of_its_element": {"Sr 4d": 0.45, "Pd 4d": 0.16, "Al 3p": 0.45}}, "structure": {"cell": {"a": 11.438, "b": 4.211, "c": 7.643, "beta": 120.85}, "sites": [["Sr", "4i", 0.3652, 0, 0.2366], ["Pd", "4i", 0.3743, 0, 0.7938], ["Al", "2a", 0, 0, 0], ["Al", "4i", 0.1597, 0, 0.4319]], "relaxed_in": "r²SCAN", "starting_structure": "a calculated one from the Alexandria database"}, "ground_state": {"method": "r²SCAN", "program": "our DFT code", "energy_above_hull_meV_per_atom": 8, "magnetic_order": "none"}, "notes_on_the_results": {"notes": ["Within 1.5 eV of the Fermi level the density of states, per eV and atom and averaged over about 0.1 eV, is highest (0.61) at +1.00 eV. Within 1.5 eV of the Fermi level it is lowest (0.36) at −0.60 eV."]}, "run_times": {"this_property": ["Our DFT code, r²SCAN single point with density of states, 2 runs (7 atoms, 10×10×10 k-mesh, 18×18×18 k-mesh for the density of states): 56 s each on 16 vCPUs (AMD EPYC).", "Of these, the runs added for the analysis of the shells (methods run: r²SCAN) used 15 vCPU-minutes.", "Of these, the runs added for the analysis of the Fermi level (methods run: r²SCAN) used 15 vCPU-minutes.", "A calculation may also rest on runs that weren't added for it."]}}